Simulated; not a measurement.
{"formula": "Mg6SeS5", "space_group": "C2/m", "property": "refractive index and optical absorption", "method": {"name": "r²SCAN by independent particles, moved to HSE06's gap, without excitons, local fields, phonons or spin–orbit coupling", "program": "dft", "known_error": "In our tests on 54 crystals with direct gaps over 1.2 eV, it missed the refractive index measured below the gap by 3% on average, while Abbe numbers were about a quarter too high, and absorption near the edge was often only half the measured."}, "notes": ["The onsets share the error of HSE06's gap. In our tests on 150 semiconductors to which it gave 1 to 4 eV, HSE06 missed the measured gap by 0.3 eV on average, and was up to about 1 eV too narrow in ionic ones.", "Coordinates of k are in the reciprocal axes of the conventional cell.", "The remaining notes are on the crystal's structure and ground state.", "The gap in r²SCAN is typically 20 to 30% too narrow, by our tests."], "caution": "Some of these results are doubtful; see the notes after them.", "structure": {"cell": {"a": 6.431, "b": 11.138, "c": 6.429, "beta": 109.48}, "sites": [["Mg", "4i", 0.2569, 0, 0.7463], ["Mg", "8j", 0.245, 0.3293, 0.7474], ["Se", "2a", 0, 0, 0], ["S", "2d", 0, 0.5, 0.5], ["S", "4g", 0, 0.3336, 0], ["S", "4h", 0, 0.1667, 0.5]], "relaxed_in": "r²SCAN", "starting_structure": "a calculated one from the Alexandria database"}, "values": {"refractive_index_at_long_wavelengths": 2.26, "electronic_permittivity": 5.12, "refractive_index_at_589_nm": 2.34, "birefringence_at_long_wavelengths": 0.0, "birefringence_at_589_nm": 0.0, "abbe_number": 24, "onset_of_direct_absorption_at_1_per_μm_eV": 4.65, "onset_above_band_gap_eV": 1.12, "onset_of_direct_absorption_at_10_per_μm_eV": 5.36, "direct_absorption_at_589_nm_per_μm": 0, "efficiency_of_an_ideal_solar_cell_0.5_μm_thick_by_direct_absorption_percent": 0.0}, "ground_state": {"method": "r²SCAN", "program": "dft", "energy_above_hull_meV_per_atom": 9, "magnetic_order": "none"}, "notes_on_the_results": {"notes": ["Every transition is moved up by 0.30 eV, which makes the least direct gap 3.62 eV, as in HSE06. The band gap in HSE06 is 3.53 eV, and without phonons nothing is absorbed between the two.", "The transition across r²SCAN's least direct gap, at the zone-boundary point k = (0, 1, 0), is weak: its Kane energy 2|p|²/m is 0.06 eV, as a mean over polarisations. The first transition at that point whose mean Kane energy is 1 eV or more lies 1.71 eV higher.", "Direct absorption that is under 1 per μm, but can still matter in a thick piece, begins at the least direct gap of 3.62 eV.", "The polarisations' onsets lie close together: their spread, from where one reaches 1 per μm to where all do, is 0.02 eV.", "Up to 11 eV, the mean ε₂, smoothed, has peaks of 17 at 6.9 eV and 10 at 8.4 eV.", "Spin–orbit coupling, which is left out, narrows the band gap by 0.06 eV, and may move the onsets by as much."]}, "run_times": {"this_property": ["HSE06 single point with band energies (12 atoms, 3×3×3 k-mesh, bands at 2 k-points): 26 s on 16 vCPUs (Intel Xeon).", "r²SCAN single point with independent-particle optics, 2 runs (12 atoms, 100 k-points): 11 s (1 k-point for the optics, 22 empty bands) and 3.7 min (44 empty bands) on 4 vCPUs (AMD EPYC).", "Together these used 22 vCPU-minutes."]}}